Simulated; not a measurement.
{"formula": "C26H38N6S2", "space_group": "P-1", "property": "band gap", "method": {"name": "HSE06, without phonons or spin–orbit coupling, but for the values that name the coupling", "program": "dft", "known_error": "In our tests on crystals of molecules or rare-gas atoms, HSE06's gap was 2 to 4.6 eV narrower than our G₀W₀'s and 3.8 narrower than one measured band gap, though 0.3 above one edge of absorption."}, "notes": ["Coordinates of k are in the reciprocal axes of the conventional cell."], "values": {"band_gap_eV": 4.55, "gap_type": "indirect", "valence_top_at": "zone-boundary point k = (0, 0, 0.5)", "conduction_bottom_at": "zone-boundary point k = (0, 0.5, 0)", "least_direct_gap_eV": 4.59, "least_direct_gap_at": "zone-boundary point k = (0, 0.5, 0)", "band_gap_with_spin_orbit_eV": 4.55}, "structure": {"cell": {"a": 7.77, "b": 8.793, "c": 10.518, "alpha": 72.11, "beta": 76.43, "gamma": 67.06}, "sites": [["C", "2i", 0.0233, 0.3611, 0.1148], ["C", "2i", 0.034, 0.69, 0.381], ["C", "2i", 0.0549, 0.7666, 0.4716], ["C", "2i", 0.1012, 0.1512, 0.447], ["C", "2i", 0.1454, 0.3064, 0.6244], ["C", "2i", 0.188, 0.3955, 0.0168], ["C", "2i", 0.1884, 0.9135, 0.8812], ["C", "2i", 0.2026, 0.6056, 0.2896], ["C", "2i", 0.2753, 0.7912, 0.7885], ["C", "2i", 0.2793, 0.1468, 0.4541], ["C", "2i", 0.3013, 0.226, 0.5422], ["C", "2i", 0.3074, 0.605, 0.8586], ["C", "2i", 0.3063, 0.8187, 0.1053], ["H", "2i", 0.0068, 0.5788, 0.8007], ["H", "2i", 0.0634, 0.224, 0.157], ["H", "2i", 0.0568, 0.8985, 0.9387], ["H", "2i", 0.0863, 0.0876, 0.379], ["H", "2i", 0.1645, 0.3665, 0.6937], ["H", "2i", 0.1523, 0.0432, 0.8185], ["H", "2i", 0.1941, 0.7642, 0.4758], ["H", "2i", 0.1652, 0.6758, 0.0826], ["H", "2i", 0.1956, 0.4856, 0.2854], ["H", "2i", 0.184, 0.8344, 0.7103], ["H", "2i", 0.2282, 0.3215, 0.9402], ["H", "2i", 0.3103, 0.3513, 0.0703], ["H", "2i", 0.3319, 0.5779, 0.3296], ["H", "2i", 0.3484, 0.5297, 0.7828], ["H", "2i", 0.3892, 0.977, 0.9406], ["H", "2i", 0.3998, 0.0807, 0.3912], ["H", "2i", 0.4107, 0.8023, 0.7361], ["H", "2i", 0.4255, 0.5546, 0.9172], ["H", "2i", 0.4394, 0.2251, 0.548], ["N", "2i", 0.1442, 0.5773, 0.9527], ["N", "2i", 0.2145, 0.7069, 0.1511], ["N", "2i", 0.3088, 0.9007, 0.974], ["S", "2i", 0.4181, 0.8597, 0.2057]], "relaxed_in": "r²SCAN+rVV10", "starting_structure": "a measured one from the Crystallography Open Database"}, "ground_state": {"method": "r²SCAN+rVV10", "program": "dft", "energy_above_hull_meV_per_atom": 136, "band_gap_eV": 3.67, "magnetic_order": "none"}, "notes_on_the_results": {"notes": ["Spin–orbit coupling doesn't change the gap in r²SCAN on this structure, and so is taken not to change HSE06's."]}, "run_times": {"this_property": ["HSE06 single point with band energies (72 atoms, 12 k-points, bands at 7 k-points): 19 s on 32 vCPUs (AMD EPYC).", "r²SCAN single point, 2 runs (72 atoms): 8 s (18 k-points) and 19 s (75 k-points) on 16 vCPUs.", "r²SCAN single point with band energies, 3 runs (72 atoms, 18 k-points): from 10 s (bands at 15 k-points) to 44 s (bands at 95 k-points) on 16 vCPUs, summing to 86 s.", "r²SCAN+SOC single point with band energies (72 atoms, 18 k-points, with a search for the band edges over many further k-points): 25 s on 16 vCPUs (AMD EPYC).", "Together these used 47 vCPU-minutes.", "Of these, the runs added for a study of the band edges with spin–orbit coupling (methods run: r²SCAN, r²SCAN+SOC) used 37 vCPU-minutes.", "A calculation may also rest on runs that weren't added for it."]}}